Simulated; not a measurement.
{"formula": "Cu2FeSiS4", "space_group": "Pmn2_1", "property": "electronic permittivity and Born charges", "method": {"name": "HSE06 perturbation theory, with the ions held, on the structure from r²SCAN, in its magnetic order and averaged over that order's domains", "program": "dft", "known_error": "In our tests of HSE06 on 15 magnetic insulators, beside four in which it gave no value or didn't finish, the electronic permittivity was typically 6% from the measured one, and no crystal's mean error was much over 10%, except in two compounds of Eu, whose values were 20 and 51% too high."}, "notes": ["The indices and the reflectance, at normal incidence, hold well below the gap and above the vibrations, and the polarisability is by Clausius and Mossotti's relation. A single permittivity is a mean over directions, and the single index and the reflectance follow from the mean electronic permittivity. The principal indices are listed lowest first, and the birefringence is their spread.", "Tensors have x along a and y in the plane of a and b, and a Born tensor is that of the atom at its site's listed position, with a row for each direction of the field. An element's sites are numbered in the structure's order.", "The structure's stability wasn't tested in HSE06.", "The remaining notes are on the crystal's structure and ground state.", "r²SCAN can choose the wrong magnetic order, or give one to a crystal that really has none."], "caution": "Some of these results are doubtful; see the notes after them.", "structure": {"cell": {"a": 7.388, "b": 6.343, "c": 6.108}, "sites": [["Cu", "4b", 0.2483, 0.1738, 0], ["Fe", "2a", 0, 0.3441, 0.488], ["Si", "2a", 0, 0.6705, 0.9897], ["S", "2a", 0, 0.3521, 0.8716], ["S", "2a", 0, 0.6788, 0.3421], ["S", "4b", 0.2371, 0.8321, 0.8726]], "relaxed_in": "r²SCAN", "starting_structure": "a calculated one from the Materials Project"}, "values": {"electronic_permittivity": 6.49, "refractive_index": 2.55, "principal_refractive_indices": [2.493, 2.564, 2.584], "birefringence": 0.091, "reflectance_below_the_gap": 0.19, "electronic_polarisability_Å3_per_formula_unit": 22.1, "electronic_permittivity_tensor": [[6.21, 0, 0], [0, 6.68, 0], [0, 0, 6.58]], "born_charges_e": [{"site": "Cu", "mean": 0.66, "tensor": [[0.63, -0.03, 0.01], [0.01, 0.66, -0.02], [0, 0, 0.69]]}, {"site": "Fe", "mean": 1.96, "tensor": [[1.96, 0, 0], [0, 1.91, 0.17], [0, 0.08, 2.02]]}, {"site": "Si", "mean": 2.85, "tensor": [[2.97, 0, 0], [0, 2.68, -0.06], [0, 0.1, 2.91]]}, {"site": "S1", "mean": -1.6, "tensor": [[-1.02, 0, 0], [0, -1.96, -0.37], [0, -0.45, -1.81]]}, {"site": "S2", "mean": -1.5, "tensor": [[-0.9, 0, 0], [0, -1.37, 0.07], [0, 0.21, -2.22]]}, {"site": "S3", "mean": -1.52, "tensor": [[-2.13, -0.19, 0.13], [-0.29, -1.3, 0.26], [0.19, 0.21, -1.14]]}]}, "ground_state": {"method": "r²SCAN", "program": "dft", "energy_above_hull_meV_per_atom": 0, "magnetic_order": "antiferromagnetic"}, "notes_on_the_results": {"notes": ["The field's k-mesh was a little too coarse. So HSE06's response is corrected by half of the change that PBEsol+U shows from that mesh to a converged one, since HSE06's electronic permittivity changed by about that share in our tests. Uncorrected, the mean electronic permittivity is 6.34.", "Where the gap without exact exchange is narrow or closed, as it is here, HSE06's electronic permittivity can be far off.", "The remaining notes are on the crystal's structure and ground state.", "Without a U, the gap in r²SCAN of a compound with moments on an open d shell can be several times too narrow."]}, "run_times": {"this_property": ["HSE06 single point (32 atoms, 16 k-points, spin-polarised): 2.1 min on 16 vCPUs (AMD EPYC).", "HSE06 DFPT permittivity and Born charges with their ground state (32 atoms, 16 k-points, spin-polarised): 3.4 h on 32 vCPUs (AMD EPYC).", "PBEsol+U single point, 2 runs (32 atoms, 16 k-points, spin-polarised): 37 to 47 s each on 4 vCPUs (AMD EPYC).", "PBEsol+U single point (32 atoms, 75 k-points, spin-polarised): 27 s on 16 vCPUs (AMD EPYC).", "PBEsol+U search for the lowest filling of the orbitals (32 atoms, 9 k-points, spin-polarised, light settings): 2.0 min on 4 vCPUs (AMD EPYC).", "PBEsol+U single point with band energies, 3 runs (32 atoms, 75 k-points, spin-polarised): from 45 s (bands at 10 k-points) to 2.0 min (bands at 73 k-points) on 16 vCPUs (AMD EPYC), summing to 4.0 min.", "PBEsol+U DFPT permittivity and Born charges with their ground state (32 atoms, 16 k-points, spin-polarised): 18 min on 16 vCPUs (AMD EPYC).", "PBEsol+U DFPT permittivity and Born charges with their ground state (32 atoms, 4×4×4 k-mesh, 6×6×6 k-mesh for the field's response in a reduced basis, spin-polarised): 22 min on 32 vCPUs (Intel Xeon).", "Together these used 127 vCPU-hours."]}}